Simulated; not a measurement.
{"series": "added Br (2 for each (1×1) cell), on bare (100) faces of the class: group IV", "what_changes": "the material, and with it the slab's cell and thickness", "about": "These values are gathered from the members' own records, and the series may have further members that aren't given here. A pair of members is compared in the methods that have both. The methods disagree on it if two put it in opposite orders, each by more than any stated margin, and it's otherwise too close to tell if one is within that margin. Signs are counted likewise. A percentage is null where the mean size is within the margin. Agreement between methods doesn't show that they're right.", "quantities": [{"quantity": "the mean energy of 1/2 Br₂(g) → Br(surface), in eV", "methods_and_checks": ["r²SCAN+rVV10, on the lowest structures that a search on learned potentials and DFT's relaxations found. A mean or a change counts from the starting surface. RPBE, rev-vdW-DF2 and HSE06 are single points on the r²SCAN+rVV10 structures and lattice, and of those only rev-vdW-DF2 has dispersion. The cell keeps the untreated lattice, so a modified layer can be strained. Energies have no zero-point, thermal or spin–orbit terms, and none is a barrier. Against measurements, r²SCAN+rVV10 overbound atoms on metals by a mean 12% of their bonds (28% for halogens), where RPBE erred by 5%, and its shifts of levels were off by 38%. Both missed our marks. No binding energy was checked on a semiconductor."], "members": [{"member": "bare Ge(100), with buckled dimers (p(2×2)), at 12.5 per nm²", "note": "Back bonds broken in the cell: 8. Added atoms that lie beneath a neighbour: 0. Atoms other than H, N, O, S and halogens that lie over 1.2 Å from the starting places that they best match: 4 Ge (up to 3.7 Å; 4 lifted by over 1.5 Å, and at most 3.0). New bonds among the surface's own atoms: 4 Ge–Ge.", "r²SCAN+rVV10": -1.49, "RPBE": -0.95, "rev-vdW-DF2": -1.32, "HSE06": -1.23}, {"member": "bare Si(100), with buckled dimers (p(2×2)), at 13.5 per nm²", "note": "Back bonds broken in the cell: 9. Added atoms that lie beneath a neighbour: 0. Atoms other than H, N, O, S and halogens that lie over 1.2 Å from the starting places that they best match: 3 Si (up to 5.2 Å; 3 lifted by over 1.5 Å, and at most 3.8). New bonds among the surface's own atoms: 5 Si–Si.", "r²SCAN+rVV10": -1.76, "RPBE": -1.21, "rev-vdW-DF2": -1.59, "HSE06": -1.51}, {"member": "bare Si₀.₅Ge₀.₅(100), with buckled dimers (p(2×2)), at 13.1 per nm²", "note": "Back bonds broken in the cell: 9. Added atoms that lie beneath a neighbour: 0. Atoms other than H, N, O, S and halogens that lie over 1.2 Å from the starting places that they best match: 3 Ge (up to 4.6 Å) and 3 Si (up to 6.2 Å; 2 lifted by over 1.5 Å, and at most 4.5). New bonds among the surface's own atoms: 3 Ge–Ge, 1 Ge–Si and 1 Si–Si.", "r²SCAN+rVV10": -1.65, "RPBE": -1.11, "rev-vdW-DF2": -1.48, "HSE06": -1.4}], "agreement": {"margin": 0.03, "all methods": {"on_each_member's_sign": {"agree": 3, "disagree": 0}, "on_each_pair's_order": {"agree": 3, "disagree": 0}}, "RPBE against r²SCAN+rVV10": {"on_each_member's_sign": {"agree": 3, "disagree": 0}, "on_each_pair's_order": {"agree": 3, "disagree": 0}, "mean_difference": 0.543, "mean_absolute_difference_as_percent_of_the_mean_size": 33.3, "mean_absolute_difference_in_changes_between_members_as_percent_of_their_mean_size": 3.7}, "rev-vdW-DF2 against r²SCAN+rVV10": {"on_each_member's_sign": {"agree": 3, "disagree": 0}, "on_each_pair's_order": {"agree": 3, "disagree": 0}, "mean_difference": 0.17, "mean_absolute_difference_as_percent_of_the_mean_size": 10.4, "mean_absolute_difference_in_changes_between_members_as_percent_of_their_mean_size": 0.0}, "HSE06 against r²SCAN+rVV10": {"on_each_member's_sign": {"agree": 3, "disagree": 0}, "on_each_pair's_order": {"agree": 3, "disagree": 0}, "mean_difference": 0.253, "mean_absolute_difference_as_percent_of_the_mean_size": 15.5, "mean_absolute_difference_in_changes_between_members_as_percent_of_their_mean_size": 3.7}}}, {"quantity": "the rise of the vacuum level over the slab's inside, in eV", "methods_and_checks": ["r²SCAN+rVV10, on the lowest structures that a search on learned potentials and DFT's relaxations found. A mean or a change counts from the starting surface. RPBE, rev-vdW-DF2 and HSE06 are single points on the r²SCAN+rVV10 structures and lattice, and of those only rev-vdW-DF2 has dispersion. The cell keeps the untreated lattice, so a modified layer can be strained. Energies have no zero-point, thermal or spin–orbit terms, and none is a barrier. Against measurements, r²SCAN+rVV10 overbound atoms on metals by a mean 12% of their bonds (28% for halogens), where RPBE erred by 5%, and its shifts of levels were off by 38%. Both missed our marks. No binding energy was checked on a semiconductor. A rebuilt layer's shift of levels depends on the structure that its search ended in, which all the methods share. In 76 such layers a second search moved it by a mean 22% (0.24 eV) in r²SCAN+rVV10, and by up to 2 eV, with a change of sign. It moved 78 plain overlayers' shifts by a mean 4%, and seven of those by 0.05 to 0.5 eV."], "members": [{"member": "bare Ge(100), with buckled dimers (p(2×2)), at 12.5 per nm²", "r²SCAN+rVV10": 1.27, "RPBE": 1.27, "rev-vdW-DF2": 1.29, "HSE06": 1.4}, {"member": "bare Si(100), with buckled dimers (p(2×2)), at 13.5 per nm²", "r²SCAN+rVV10": 0.55, "RPBE": 0.53, "rev-vdW-DF2": 0.57, "HSE06": 0.64}, {"member": "bare Si₀.₅Ge₀.₅(100), with buckled dimers (p(2×2)), at 13.1 per nm²", "r²SCAN+rVV10": 0.7, "RPBE": 0.72, "rev-vdW-DF2": 0.74, "HSE06": 0.83}], "agreement": {"margin": 0.03, "all methods": {"on_each_member's_sign": {"agree": 3, "disagree": 0}, "on_each_pair's_order": {"agree": 3, "disagree": 0}}, "RPBE against r²SCAN+rVV10": {"on_each_member's_sign": {"agree": 3, "disagree": 0}, "on_each_pair's_order": {"agree": 3, "disagree": 0}, "mean_difference": 0.0, "mean_absolute_difference_as_percent_of_the_mean_size": 1.6, "mean_absolute_difference_in_changes_between_members_as_percent_of_their_mean_size": 5.6}, "rev-vdW-DF2 against r²SCAN+rVV10": {"on_each_member's_sign": {"agree": 3, "disagree": 0}, "on_each_pair's_order": {"agree": 3, "disagree": 0}, "mean_difference": 0.0267, "mean_absolute_difference_as_percent_of_the_mean_size": 3.2, "mean_absolute_difference_in_changes_between_members_as_percent_of_their_mean_size": 2.8}, "HSE06 against r²SCAN+rVV10": {"on_each_member's_sign": {"agree": 3, "disagree": 0}, "on_each_pair's_order": {"agree": 3, "disagree": 0}, "mean_difference": 0.117, "mean_absolute_difference_as_percent_of_the_mean_size": 13.9, "mean_absolute_difference_in_changes_between_members_as_percent_of_their_mean_size": 5.6}}}]}